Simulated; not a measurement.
{"formula": "Ag6CuF12", "space_group": "R-3", "property": "band gap", "method": {"name": "HSE06, without phonons or spin–orbit coupling", "program": "dft", "known_error": "In our tests on 44 magnetic insulators of 3d metals, HSE06 missed the measured gap, mostly an edge of absorption, by 0.7 eV on average, and was usually too wide."}, "notes": ["HSE06 can hold up moments and open a false gap in a compound of more than divalent copper that is really a metal.", "Coordinates of k are in the reciprocal axes of the conventional cell.", "The remaining notes are on the crystal's structure and ground state.", "Without a U, r²SCAN can turn an insulating oxide or halide with moments into a metal.", "r²SCAN can give a metal moments that are too large, or that the real one lacks, and can choose the wrong order."], "caution": "The crystal's structure or ground state is in some doubt; see the notes after the results.", "values": {"band_gap_eV": 0.17, "gap_type": "direct", "valence_top_at": "zone-boundary point k = (0.5, 0, 0.5)", "conduction_bottom_at": "zone-boundary point k = (0.5, 0, 0.5)", "least_direct_gap_eV": 0.17}, "structure": {"cell": {"a": 10.085, "c": 9.178}, "sites": [["Ag", "18f", 0.051, 0.2531, 0.6572], ["Cu", "3a", 0, 0, 0], ["F", "18f", 0.0188, 0.2382, 0.4072], ["F", "18f", 0.0467, 0.1759, 0.8844]], "relaxed_in": "r²SCAN", "starting_structure": "a calculated one from the Alexandria database"}, "ground_state": {"method": "r²SCAN", "program": "dft", "energy_above_hull_meV_per_atom": 9, "band_gap_eV": 0.0, "magnetic_order": "ferrimagnetic", "kind_of_order_is_decided_in_this_method": false}, "notes_on_the_results": {"notes": ["Both edges belong to the minority spin.", "The remaining notes are on the crystal's structure and ground state.", "The magnetic order is undecided, since the lowest states are too close to rank with confidence.", "The Cu ions lie on a symmetry axis and, by a rough count from the net moment, may have their d level partly filled. Uniform strains that split it led to no clearly lower state, but no run started from a Jahn–Teller distortion that alternates from ion to ion. So r²SCAN could have missed a gap that needs such a distortion, or an order of the orbitals or charges."]}, "run_times": {"this_property": ["HSE06 single point with band energies, 2 runs (19 atoms, 4×4×4 k-mesh, spin-polarised): 1.8 min (bands at 5 k-points) and 2.2 min (bands at 9 k-points) on 16 vCPUs (AMD EPYC).", "HSE06 single point with band energies (19 atoms, 4×4×4 k-mesh, bands at 5 k-points, spin-polarised): 83 s on 32 vCPUs (AMD EPYC).", "PBEsol+U single point, 4 runs (19 atoms, 3×3×3 k-mesh, spin-polarised): 9 to 28 s each on 4 vCPUs (AMD EPYC), summing to 62 s.", "PBEsol+U search for the lowest filling of the orbitals (19 atoms, 3×3×3 k-mesh, spin-polarised, light settings): 9 s on 4 vCPUs (AMD EPYC).", "PBEsol+U single point, 2 runs (19 atoms, 3×3×3 k-mesh, spin-polarised): 23 to 35 s each on 4 vCPUs (AMD EPYC).", "Together these used 1.9 vCPU-hours."]}}